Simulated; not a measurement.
{"formula": "Ni2RuRh", "space_group": "Cm", "property": "Bader charges", "method": {"name": "r²SCAN, with Bader's analysis of the density", "program": "our DFT code", "known_error": "In our tests on over 100 crystals, our DFT code's and VASP's mean charges of an element differed by 0.01 e in the median, and by about 0.3 e at most, in perchlorates, where our DFT code's match a calculation with all the electrons."}, "notes": ["A Bader charge is not an oxidation state: in a salt it's usually smaller, and in an alloy it also counts how the atoms share the space.", "Our own script averages the atoms' charges, and gives any maximum of the density on a bond between two like atoms of a non-metal or metalloid to those atoms.", "Electrons between the atoms, as in an electride, count as an atom's unless the density has a maximum there."], "caution": "The crystal's structure or ground state is in some doubt; see the notes after the results.", "structure": {"cell": {"a": 8.586, "b": 2.617, "c": 4.387, "beta": 100.52}, "sites": [["Ni", "2a", 0, 0, 0], ["Ni", "2a", 0.2542, 0, 0.769], ["Ru", "2a", 0.5047, 0, 0.5115], ["Rh", "2a", 0.7525, 0, 0.266]], "relaxed_in": "r²SCAN", "starting_structure": "a calculated one from the Alexandria database"}, "values": {"mean_charges_e": {"Ni": 0.08, "Ru": 0.03, "Rh": -0.19}, "mean_basin_volumes_Å3": {"Ni": 10.4, "Ru": 13.7, "Rh": 13.9}}, "ground_state": {"method": "r²SCAN", "program": "our DFT code", "energy_above_hull_meV_per_atom": 94, "magnetic_order": "antiferromagnetic", "kind_of_order_is_decided_in_this_method": false}, "notes_on_the_results": {"notes": ["The remaining notes are on the crystal's structure and ground state.", "The magnetic order is undecided, since the lowest states are too close to rank with confidence. Only some starts reach its moments, and DFT often gives such a metal moments that the real one lacks, so this one's may not be real."]}, "run_times": {"this_property": ["Our DFT code, r²SCAN single point with Bader charges (8 atoms, 2,250 k-points, spin-polarised): 4.7 min on 16 vCPUs (Intel Xeon)."]}}